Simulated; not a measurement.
{"subject": "Diffusion of Bi along the coincidence interface of Mo(110) with Ti-terminated TiN(111)", "series": ["Solutes and the host's own atoms diffusing along the coincidence interface of Mo(110) with Ti-terminated TiN(111), in which the moving element changes", "Diffusion of Bi along interfaces of Mo (bcc), in which the liner or cap changes"], "method": "Plane-wave PAW r²SCAN, at a cutoff of 510 eV, with no spin–orbit coupling, zero-point energy, tunnelling or entropy. The periodic cell has 175 sites and one defect, 7.7 Å from its images. Its size is fixed, as are the atoms at its second interface, 13.5 Å away through the Mo and 9.6 Å on the other side. The perfect crystal's cell has 128 sites, and meshes that are about as dense. A learned potential proposed the defect's forms and the hops between them, some of several atoms at once, from 4.5 Å into the Mo, where heights are negative, to 1.0 Å beyond the interface. The guest wasn't tried on the sites of the TiN or inside that, where it may lie lower. An optimiser of ours then relaxed on r²SCAN's forces the forms that might be lowest, and the forms and saddles of the lowest routes, aiming at 0.03 eV/Å, on 4 k-points and with a Gaussian smearing of 0.25 eV. Those runs had no spin. It passed by those of the host's hops that the potential, corrected by the case's DFT results, put about 0.3 eV or more under their route's top. For some lesser hop it found only a path that stays under the route's top, and no saddle. Hops in which atoms pass from site to site in a ring round the cell were left out. Each relaxed hop was traced from end to end, in steps that move no atom by more than about 1 Å, so a short one may have no points but its ends and its top. No frequencies were calculated. Each energy is a single point on 24 k-points, with a search for lower electronic states, extrapolated from a smearing of 0.15 eV. There the program solves a few k-points and interpolates to the rest, and the search's trials take a coarser mesh. The other methods are such single points on r²SCAN's deciding structures, on 24 k-points, scaled to their own volume of Mo: PBEsol (480 eV, lengths × 0.9932) and RPBE (480 eV, lengths × 1.008). Lengths, charges and moments are r²SCAN's. A route is a chain of hops that carries Bi on without end, at least partly along the named direction, and its migration barrier is its highest point over that defect's lowest form. A guest and its vacancy or extra atom travel together, within about half the cell's width, so routes on which they part are left out. Each activation energy counts from the lowest state in its own cell, so where the interface binds the mover it can have a higher one than the crystal and still carry more. An activation energy adds the cost of forming that defect from the lowest state of Bi in the same cell, with the host's atoms taken from or given to the perfect crystal.", "known_errors": "In random cases without a gap, a second search, twice as hard and on another potential, changed the easiest direction's value by 0.03 eV on average (2% of the mean value), and by over 0.1 eV in 4 of 32, and the other direction's by 0.02 eV on average (1% of the mean value), and by over 0.1 eV in 3 of 32. In tests, mostly of metals' grain boundaries, a new search in a cell of about twice the area changed the easiest direction's value by 0.15 eV on average (8% of the mean value), and by over 0.1 eV in 7 of 12, and the other direction's by 0.13 eV on average (6% of the mean value), and by over 0.1 eV in 3 of 11. One ordered boundary or interface at 0 K isn't a real one, which is more disordered and has many routes.", "lab_check": "This sort missed its lab check, of activation energies along wires' interfaces. Differences between liners or caps were off by 0.39 eV, or 128% of their measured size. Real liners and caps are often amorphous, and ours are crystals.", "clean_interface": {"method": "r²SCAN", "surface_cells_of_wire_and_partner": [14, 13], "angle_between_their_shortest_lattice_vectors_deg": 0.8, "wire_strain_percent": 0, "partner_principal_strains_percent": [0.2, -2.7], "wire_thickness_A": 13.5, "partner_thickness_A": 9.7, "wire_atoms_in_a_full_layer": 14, "wire_atoms_added_at_the_interface": 0, "wires_outer_layers": [{"atoms": 14, "spacing_from_the_partners_first_layer_A": 2.35}], "pairs_across_the_interface": {"Mo-N": {"shortest_A": 3.59}, "Mo-Ti": {"shortest_A": 2.71, "within_3.77_A": {"pairs_per_nm2": 51.9, "mean_A": 3.07}}}, "work_of_separation_J_m2": 5.09, "work_of_parting_one_layer_within_the_wire_J_m2": 6.05, "found_by": "learned potentials' searches over translations and the number of the wire's atoms, with the lowest forms relaxed in r²SCAN. The orientation and termination were chosen, and the interface was kept sharp."}, "in_the_perfect_crystal": [{"defect": "Bi on a site", "searched": {"PET-MAD": {"starts": 5, "forms": 1}, "r²SCAN": {"forms": 1}}, "forms": [{"form": "A", "Bi": {"neighbours_A": {"Mo": [2.82, 2.82, 2.82, 2.82, 2.82, 2.82, 2.82, 2.82, 3.16, 3.16, 3.16, 3.17, 3.17, 3.17]}, "next_atom_beyond_those_A": 4.48, "Voronoi_volume_A3": 16.9, "from_the_nearest_Mo_site_A": 0.0, "Bader_charge_e": -0.39}, "over_the_lowest_form_eV": {"r²SCAN": 0.0}}], "lowest_form_over_the_lowest_state_of_Bi_here_eV": {"r²SCAN": 0.0, "PBEsol": 0.0, "RPBE": 0.0}}, {"defect": "Bi in place of Mo, with one Mo vacancy", "searched": {"PET-MAD": {"starts": 25, "forms": 6, "paths": 16}, "r²SCAN": {"forms": 2, "paths": 2}}, "forms": [{"form": "A", "Bi": {"neighbours_A": {"Mo": [2.76, 2.76, 2.76, 2.93, 2.93, 2.93, 2.99, 2.99, 2.99, 3.11, 3.38, 3.38, 3.38]}, "next_atom_beyond_those_A": 4.14, "Voronoi_volume_A3": 19.3, "from_the_nearest_Mo_site_A": 0.38, "Bader_charge_e": -0.33}, "emptiest_Mo_site_before_it_was_emptied": {"neighbours_A": {"Mo": [2.73, 2.73, 2.73, 2.73, 2.73, 2.73, 2.73, 2.73, 3.15, 3.15, 3.15, 3.15, 3.15, 3.15]}, "next_atom_beyond_those_A": 4.46, "Voronoi_volume_A3": 15.6}, "nearest_atom_to_that_site_now_A": 2.35, "Bi_to_that_A": 2.35, "over_the_lowest_form_eV": {"r²SCAN": 0.0}}, {"form": "B", "Bi": {"neighbours_A": {"Mo": [2.82, 2.82, 2.82, 2.82, 2.82, 2.83, 2.84, 2.84, 3.14, 3.14, 3.15, 3.15, 3.19, 3.19]}, "next_atom_beyond_those_A": 4.46, "Voronoi_volume_A3": 16.9, "from_the_nearest_Mo_site_A": 0.03, "Bader_charge_e": -0.38}, "emptiest_Mo_site_before_it_was_emptied": {"neighbours_A": {"Mo": [2.73, 2.73, 2.73, 2.73, 2.73, 2.73, 2.73, 2.73, 3.15, 3.15, 3.15, 3.15, 3.15, 3.15]}, "next_atom_beyond_those_A": 4.46, "Voronoi_volume_A3": 15.6}, "nearest_atom_to_that_site_now_A": 2.67, "Bi_to_that_A": 4.42, "over_the_lowest_form_eV": {"r²SCAN": 1.03}}], "lowest_form_over_the_lowest_state_of_Bi_here_eV": {"r²SCAN": 1.96, "PBEsol": 1.92, "RPBE": 1.72}, "main_hops": [{"hop": 1, "between_forms": ["A", "A"], "atoms_that_move_A": [["Bi", 1.96]], "Bi_at_the_top": {"neighbours_A": {"Mo": [2.75, 2.75, 2.75, 2.75, 2.75, 2.75]}, "next_atom_beyond_those_A": 3.43, "Voronoi_volume_A3": 20.7, "Bader_charge_e": -0.2}, "top_over_its_two_ends_eV": {"r²SCAN": [0.41, 0.41]}, "top_over_the_lowest_form_eV": {"r²SCAN": 0.41}}, {"hop": 2, "between_forms": ["A", "B"], "atoms_that_move_A": [["Mo", 2.67]], "Mo_at_the_top": {"neighbours_A": {"Mo": [2.6, 2.7, 2.7, 2.7, 2.7, 2.84, 3.14, 3.14], "Bi": [3.06]}, "next_atom_beyond_those_A": 3.6, "Voronoi_volume_A3": 19.2, "Bader_charge_e": 0.1}, "top_over_its_two_ends_eV": {"r²SCAN": [2.01, 0.97]}, "top_over_the_lowest_form_eV": {"r²SCAN": 2.01}}], "lowest_route_in_any_direction": {"hops_in_a_repeat": 7, "repeat_A": 2.74, "highest_hop": 2, "migration_barrier_eV": {"r²SCAN": 2.01, "PBEsol": 1.89, "RPBE": 1.82}}}, {"defect": "Bi as an interstitial, or on a site beside an interstitial Mo atom", "not_calculated": "The learned potential put this defect's forms, and any routes that it found, over 1 eV above another's."}], "at_the_interface": [{"defect": "Bi on a site", "searched": {"PET-MAD": {"starts": 44, "forms": 28}, "r²SCAN": {"forms": 6}}, "forms": [{"form": "A", "Bi": {"height_A": -1.06, "neighbours_A": {"Ti": [2.77, 2.87, 3.07], "Mo": [2.83, 2.84, 2.85, 2.86, 2.88, 2.93, 3.12, 3.21, 3.22, 3.26]}, "next_atom_beyond_those_A": 3.65, "Voronoi_volume_A3": 17.7, "from_the_nearest_Mo_site_A": 0.13, "Bader_charge_e": -0.73}, "over_the_lowest_form_eV": {"r²SCAN": 0.0}}, {"form": "B", "Bi": {"height_A": -1.06, "neighbours_A": {"Ti": [2.79, 2.82, 3.19], "Mo": [2.84, 2.85, 2.85, 2.86, 2.87, 2.93, 3.15, 3.21, 3.22, 3.27]}, "next_atom_beyond_those_A": 3.59, "Voronoi_volume_A3": 17.8, "from_the_nearest_Mo_site_A": 0.13, "Bader_charge_e": -0.72}, "over_the_lowest_form_eV": {"r²SCAN": 0.03}}, {"form": "C", "Bi": {"height_A": -1.07, "neighbours_A": {"Ti": [2.77, 2.83, 3.39, 3.44], "Mo": [2.85, 2.85, 2.86, 2.86, 2.87, 2.91, 3.19, 3.21, 3.23, 3.26], "N": [3.53]}, "next_atom_beyond_those_A": 4.07, "Voronoi_volume_A3": 17.9, "from_the_nearest_Mo_site_A": 0.11, "Bader_charge_e": -0.7}, "over_the_lowest_form_eV": {"r²SCAN": 0.07}}], "lowest_form_over_the_lowest_state_of_Bi_here_eV": {"r²SCAN": 0.0, "PBEsol": 0.0, "RPBE": 0.0}}, {"defect": "Bi in place of Mo, with one Mo vacancy", "searched": {"PET-MAD": {"starts": 312, "forms": 280, "paths": 487}, "r²SCAN": {"forms": 26, "paths": 19, "further_tops_looked_at": 18}}, "forms": [{"form": "A", "Bi": {"height_A": -1.07, "neighbours_A": {"Mo": [2.78, 2.8, 2.94, 2.98, 2.98, 3.1, 3.25], "Ti": [2.79, 2.82, 3.2]}, "next_atom_beyond_those_A": 3.53, "Voronoi_volume_A3": 20.4, "from_the_nearest_Mo_site_A": 0.55, "Bader_charge_e": -0.71}, "emptiest_Mo_site_before_it_was_emptied": {"height_A": -1.21, "neighbours_A": {"Mo": [2.68, 2.68, 2.69, 2.71, 2.74, 2.75, 3.12, 3.14, 3.19, 3.22], "Ti": [2.73, 3.05, 3.12]}, "next_atom_beyond_those_A": 3.61, "Voronoi_volume_A3": 16.2}, "nearest_atom_to_that_site_now_A": 2.16, "Bi_to_that_A": 2.16, "over_the_lowest_form_eV": {"r²SCAN": 0.0}}, {"form": "B", "Bi": {"height_A": -1.07, "neighbours_A": {"Ti": [2.76, 2.84, 3.29], "Mo": [2.78, 2.78, 2.95, 2.96, 2.98, 3.1, 3.26]}, "next_atom_beyond_those_A": 3.48, "Voronoi_volume_A3": 20.4, "from_the_nearest_Mo_site_A": 0.66, "Bader_charge_e": -0.71}, "emptiest_Mo_site_before_it_was_emptied": {"height_A": -1.2, "neighbours_A": {"Mo": [2.66, 2.69, 2.71, 2.71, 2.73, 2.75, 3.13, 3.14, 3.15, 3.22], "Ti": [2.72, 3.0, 3.15]}, "next_atom_beyond_those_A": 3.6, "Voronoi_volume_A3": 16.1}, "nearest_atom_to_that_site_now_A": 2.06, "Bi_to_that_A": 2.06, "over_the_lowest_form_eV": {"r²SCAN": 0.02}}, {"form": "C", "Bi": {"height_A": -1.06, "neighbours_A": {"Mo": [2.78, 2.81, 2.93, 2.99, 3.0, 3.09, 3.21], "Ti": [2.81, 2.82, 3.12]}, "next_atom_beyond_those_A": 3.5, "Voronoi_volume_A3": 20.5, "from_the_nearest_Mo_site_A": 0.44, "Bader_charge_e": -0.72}, "emptiest_Mo_site_before_it_was_emptied": {"height_A": -1.19, "neighbours_A": {"Mo": [2.68, 2.7, 2.72, 2.73, 2.74, 2.76, 3.12, 3.15, 3.2, 3.22], "Ti": [2.74, 2.94, 3.27]}, "next_atom_beyond_those_A": 3.61, "Voronoi_volume_A3": 16.4}, "nearest_atom_to_that_site_now_A": 2.29, "Bi_to_that_A": 2.29, "over_the_lowest_form_eV": {"r²SCAN": 0.06}}, {"form": "D", "Bi": {"height_A": -1.1, "neighbours_A": {"Ti": [2.71, 3.02, 3.08], "Mo": [2.85, 2.86, 2.86, 2.88, 2.95, 3.1, 3.12, 3.22, 3.32]}, "next_atom_beyond_those_A": 3.7, "Voronoi_volume_A3": 19.6, "from_the_nearest_Mo_site_A": 0.17, "Bader_charge_e": -0.71}, "emptiest_Mo_site_before_it_was_emptied": {"height_A": -1.17, "neighbours_A": {"Mo": [2.7, 2.72, 2.73, 2.73, 2.76, 2.77, 3.13, 3.16, 3.19, 3.22], "Ti": [2.78, 2.85]}, "next_atom_beyond_those_A": 3.43, "Voronoi_volume_A3": 16.5}, "nearest_atom_to_that_site_now_A": 2.53, "Bi_to_that_A": 2.61, "over_the_lowest_form_eV": {"r²SCAN": 0.41}}, {"form": "E", "Bi": {"height_A": -1.11, "neighbours_A": {"Ti": [2.72, 2.94, 3.41, 3.47], "Mo": [2.81, 2.87, 2.88, 2.93, 2.99, 3.1, 3.11, 3.31, 3.35], "N": [3.55]}, "next_atom_beyond_those_A": 4.03, "Voronoi_volume_A3": 19.9, "from_the_nearest_Mo_site_A": 0.21, "Bader_charge_e": -0.67}, "emptiest_Mo_site_before_it_was_emptied": {"height_A": -1.18, "neighbours_A": {"Mo": [2.67, 2.72, 2.72, 2.73, 2.76, 2.76, 3.13, 3.14, 3.15, 3.17], "Ti": [2.75, 3.01, 3.01]}, "next_atom_beyond_those_A": 3.83, "Voronoi_volume_A3": 16.2}, "nearest_atom_to_that_site_now_A": 2.56, "Bi_to_that_A": 2.56, "over_the_lowest_form_eV": {"r²SCAN": 0.53}}, {"form": "F", "Bi": {"height_A": -1.12, "neighbours_A": {"Ti": [2.78, 2.87, 3.38, 3.51], "Mo": [2.84, 2.85, 2.85, 2.87, 2.87, 2.88, 3.2, 3.21, 3.21], "N": [3.54]}, "next_atom_beyond_those_A": 4.13, "Voronoi_volume_A3": 18.3, "from_the_nearest_Mo_site_A": 0.08, "Bader_charge_e": -0.77}, "emptiest_Mo_site_before_it_was_emptied": {"height_A": -3.4, "neighbours_A": {"Mo": [2.71, 2.71, 2.72, 2.72, 2.73, 2.73, 2.74, 2.76, 3.14, 3.14, 3.15, 3.15, 3.16, 3.16]}, "next_atom_beyond_those_A": 4.41, "Voronoi_volume_A3": 15.6}, "nearest_atom_to_that_site_now_A": 2.68, "Bi_to_that_A": 3.16, "over_the_lowest_form_eV": {"r²SCAN": 1.23}}], "lowest_form_over_the_lowest_state_of_Bi_here_eV": {"r²SCAN": 1.71, "PBEsol": 1.7, "RPBE": 1.49}, "main_hops": [{"hop": 1, "between_forms": ["E", "D"], "atoms_that_move_A": [["Bi", 2.41]], "Bi_at_the_top": {"height_A": -1.15, "neighbours_A": {"Ti": [2.57], "Mo": [2.71, 2.75, 2.79, 2.82]}, "next_atom_beyond_those_A": 3.3, "Voronoi_volume_A3": 21.7, "Bader_charge_e": -0.47}, "top_over_its_two_ends_eV": {"r²SCAN": [0.8, 0.92]}, "top_over_the_lowest_form_eV": {"r²SCAN": 1.33}}, {"hop": 2, "between_forms": ["one that isn't listed", "one that isn't listed"], "atoms_that_move_A": [["Mo", 2.68]], "Mo_at_the_top": {"height_A": -2.42, "neighbours_A": {"Mo": [2.58, 2.65, 2.66, 2.7, 2.76], "Bi": [2.79]}, "next_atom_beyond_those_A": 3.25, "Voronoi_volume_A3": 19.6, "Bader_charge_e": 0.11}, "top_over_the_lowest_form_eV": {"r²SCAN": 2.18}}, {"hop": 3, "between_forms": ["E", "F"], "atoms_that_move_A": [["Mo", 2.73]], "Mo_at_the_top": {"height_A": -2.42, "neighbours_A": {"Mo": [2.59, 2.63, 2.66, 2.74, 2.75], "Bi": [2.79]}, "next_atom_beyond_those_A": 3.26, "Voronoi_volume_A3": 19.8, "Bader_charge_e": 0.1}, "top_over_its_two_ends_eV": {"r²SCAN": [1.68, 0.97]}, "top_over_the_lowest_form_eV": {"r²SCAN": 2.21}}, {"hop": 4, "between_forms": ["one that isn't listed", "one that isn't listed"], "atoms_that_move_A": [["Mo", 2.66]], "Mo_at_the_top": {"height_A": -2.43, "neighbours_A": {"Mo": [2.59, 2.66, 2.68, 2.68, 2.74], "Bi": [2.82]}, "next_atom_beyond_those_A": 3.23, "Voronoi_volume_A3": 19.7, "Bader_charge_e": 0.13}, "top_over_the_lowest_form_eV": {"r²SCAN": 2.23}}, {"hop": 5, "between_forms": ["one that isn't listed", "F"], "atoms_that_move_A": [["Mo", 2.74]], "Mo_at_the_top": {"height_A": -2.41, "neighbours_A": {"Mo": [2.58, 2.61, 2.72, 2.74, 2.74], "Bi": [2.82]}, "next_atom_beyond_those_A": 3.21, "Voronoi_volume_A3": 19.8, "Bader_charge_e": 0.12}, "top_over_the_lowest_form_eV": {"r²SCAN": 2.24}}], "lowest_route_along_[-111]": {"hops_in_a_repeat": 25, "repeat_A": {"[-111]": 7.28, "[1-12]": 2.57}, "highest_hop": 5, "migration_barrier_eV": {"r²SCAN": 2.24, "PBEsol": 2.11, "RPBE": 2.04}}, "lowest_route_along_[1-12]": {"hops_in_a_repeat": 25, "repeat_A": {"[-111]": 7.28, "[1-12]": 2.57}, "highest_hop": 5, "migration_barrier_eV": {"r²SCAN": 2.24, "PBEsol": 2.11, "RPBE": 2.04}}}, {"defect": "Bi as an interstitial, or on a site beside an interstitial Mo atom", "not_calculated": "The learned potential put this defect's forms, and any routes that it found, over 1 eV above another's."}], "result": {"in the perfect crystal": {"carried_in_r²SCAN_by": "Bi in place of Mo, with one Mo vacancy", "activation_energy_eV": {"r²SCAN": 3.96, "PBEsol": 3.81, "RPBE": 3.54}}, "along [-111]": {"carried_in_r²SCAN_by": "Bi in place of Mo, with one Mo vacancy", "activation_energy_eV": {"r²SCAN": 3.94, "PBEsol": 3.82, "RPBE": 3.53}}, "along [1-12]": {"carried_in_r²SCAN_by": "Bi in place of Mo, with one Mo vacancy", "activation_energy_eV": {"r²SCAN": 3.94, "PBEsol": 3.82, "RPBE": 3.53}}, "segregation_energy_eV_negative_if_bound": {"r²SCAN": -1.21, "PBEsol": -1.19, "RPBE": -1.13}, "easiest_top_over_the_lowest_state_in_the_perfect_crystal_eV": {"r²SCAN": 2.73, "PBEsol": 2.63, "RPBE": 2.4}, "easiest_direction_less_the_perfect_crystal_eV": {"r²SCAN": -0.02, "PBEsol": 0.0, "RPBE": -0.01}, "agreement": "In r²SCAN, PBEsol and RPBE the difference is within 0.05 eV of zero.", "with_the_segregation_energy_counted": {"about": "That difference plus the segregation energy is the change in the activation energy of the flux of Bi, while it's dilute and in equilibrium with the perfect crystal. A strongly bound one soon fills its sites, and then gains less.", "easiest_direction_less_the_perfect_crystal_eV": {"r²SCAN": -1.23, "PBEsol": -1.19, "RPBE": -1.14}, "agreement": "The methods agree on the sign. In r²SCAN, PBEsol and RPBE that flux has a lower activation energy along the interface. They span 0.09 eV, or 7% of the largest."}, "log10_rates": {"about": "The common logarithm of (kT/h) exp(−E/kT), per second, with that activation energy as E. The prefactor is assumed, and entropies and correlation are left out, so it may be off by a few powers of ten.", "at_100_C": {"easiest direction": {"r²SCAN": -40.3, "PBEsol": -38.7, "RPBE": -34.8, "spread": 5.5}, "perfect crystal": {"r²SCAN": -40.6, "PBEsol": -38.6, "RPBE": -34.9, "spread": 5.7}}, "at_400_C": {"easiest direction": {"r²SCAN": -16.4, "PBEsol": -15.5, "RPBE": -13.3, "spread": 3.1}, "perfect crystal": {"r²SCAN": -16.5, "PBEsol": -15.4, "RPBE": -13.4, "spread": 3.1}}}}, "structures": {"of": "Bi in place of Mo, with one Mo vacancy, at the interface, relaxed in r²SCAN", "cell_A": [[7.2762, 2.5725, 0.0], [-1.819, 12.8626, 0.0], [1.4082, 1.3979, 23.1221]], "interface_at_z_A": 11.56, "symbols": "N N N N N N N N N N N N N Ti Ti Ti Ti Ti Ti Ti Ti Ti Ti Ti Ti Ti Mo Mo Mo Mo Mo Mo Mo Mo Mo Mo Mo Mo Mo Mo Ti Ti Ti Ti Ti Ti Ti Ti Ti Ti Ti Ti Ti N N N N N N N N N N N N N Ti Ti Ti Ti Ti Ti Ti Ti Ti Ti Ti Ti Ti N N N N N N N N N N N N N Ti Ti Ti Ti Ti Ti Ti Ti Ti Ti Ti Ti Ti Mo Mo Mo Mo Mo Mo Mo Mo Mo Mo Mo Mo Mo Mo Mo Mo Mo Mo Mo Mo Mo Mo Mo Mo Mo Mo Mo Mo Mo Mo Mo Mo Mo Mo Mo Mo Mo Mo Mo Mo Mo Mo Mo Mo Mo Mo Mo Mo Mo Mo Mo Mo Mo Mo Mo Mo Mo Mo Mo Mo Mo Mo Mo Mo Mo Mo Mo Mo Bi", "lowest_form_A": [[0.02, 13.75, 18.85], [1.5, 11.16, 18.86], [6.19, 3.46, 18.85], [5.85, 13.73, 18.86], [7.36, 11.15, 18.87], [1.68, 6.02, 18.86], [2.94, 13.74, 18.85], [4.42, 11.15, 18.86], [5.99, 8.58, 18.86], [7.6, 6.03, 18.85], [3.03, 8.58, 18.87], [4.64, 6.02, 18.85], [3.26, 3.46, 18.85], [1.85, 2.61, 20.04], [1.47, 12.88, 20.05], [6.18, 5.19, 20.03], [5.85, 15.46, 20.05], [-0.0, 10.3, 20.05], [1.55, 7.74, 20.03], [4.77, 2.6, 20.05], [4.37, 12.88, 20.05], [5.86, 10.31, 20.04], [7.5, 7.76, 20.02], [2.92, 10.3, 20.05], [4.52, 7.74, 20.02], [3.21, 5.19, 20.02], [-0.44, 14.19, 22.39], [3.23, 3.9, 22.43], [2.43, 6.52, 22.39], [1.53, 9.12, 22.4], [0.56, 11.66, 22.37], [5.93, 3.9, 22.41], [5.13, 6.5, 22.4], [4.26, 9.12, 22.4], [3.32, 11.68, 22.38], [2.31, 14.2, 22.38], [7.82, 6.48, 22.42], [6.98, 9.1, 22.39], [6.07, 11.69, 22.39], [5.07, 14.22, 22.37], [4.37, 12.95, 12.81], [6.02, 10.28, 12.8], [1.4, 12.91, 12.72], [2.97, 10.3, 12.7], [4.66, 7.75, 12.75], [6.18, 5.18, 12.73], [0.06, 10.34, 12.76], [1.7, 7.74, 12.74], [3.27, 5.18, 12.73], [4.7, 2.61, 12.72], [0.34, 5.17, 12.73], [1.81, 2.6, 12.73], [5.8, 15.48, 12.74], [2.94, 12.04, 13.88], [4.51, 9.48, 13.9], [0.01, 12.04, 13.94], [1.58, 9.47, 13.92], [3.17, 6.91, 13.91], [4.69, 4.33, 13.93], [5.9, 12.04, 13.9], [0.22, 6.9, 13.92], [1.77, 4.33, 13.92], [3.25, 1.75, 13.94], [6.11, 6.91, 13.92], [7.61, 4.32, 13.94], [4.36, 14.62, 13.95], [2.9, 13.75, 15.13], [4.45, 11.18, 15.12], [-0.02, 13.75, 15.13], [1.53, 11.19, 15.12], [3.09, 8.62, 15.13], [4.63, 6.05, 15.13], [5.85, 13.74, 15.14], [0.13, 8.62, 15.13], [1.69, 6.05, 15.13], [3.22, 3.47, 15.13], [6.03, 8.61, 15.14], [7.57, 6.04, 15.13], [6.15, 3.46, 15.14], [1.48, 12.89, 16.4], [3.01, 10.32, 16.39], [5.83, 15.46, 16.4], [0.07, 10.32, 16.39], [1.63, 7.75, 16.39], [3.19, 5.18, 16.38], [4.41, 12.89, 16.39], [5.95, 10.32, 16.39], [7.53, 7.75, 16.38], [1.79, 2.6, 16.39], [4.58, 7.75, 16.39], [6.13, 5.18, 16.39], [4.72, 2.6, 16.39], [1.47, 14.6, 17.66], [2.98, 12.02, 17.65], [7.63, 4.32, 17.66], [0.05, 12.02, 17.65], [1.56, 9.44, 17.64], [3.12, 6.88, 17.64], [4.4, 14.6, 17.66], [5.9, 12.01, 17.65], [7.45, 9.44, 17.64], [1.75, 4.31, 17.65], [4.5, 9.44, 17.64], [6.07, 6.88, 17.64], [4.69, 4.32, 17.66], [4.6, 14.1, 1.48], [0.95, 1.23, 1.5], [0.06, 3.81, 1.52], [6.44, 8.96, 1.49], [5.52, 11.54, 1.47], [1.87, 14.1, 1.49], [2.78, 3.81, 1.52], [1.9, 6.38, 1.51], [0.98, 8.97, 1.47], [0.06, 11.54, 1.47], [5.5, 3.81, 1.51], [4.62, 6.39, 1.52], [3.71, 8.96, 1.48], [2.79, 11.54, 1.46], [3.7, 12.82, 3.71], [5.52, 15.38, 3.72], [6.43, 5.09, 3.73], [5.51, 7.67, 3.72], [4.61, 10.24, 3.7], [0.97, 12.82, 3.7], [1.88, 2.52, 3.72], [0.97, 5.09, 3.72], [0.06, 7.67, 3.7], [-0.85, 10.24, 3.71], [4.61, 2.52, 3.73], [3.7, 5.09, 3.73], [2.78, 7.67, 3.71], [1.88, 10.24, 3.71], [2.78, 11.53, 5.94], [4.61, 14.09, 5.96], [5.52, 3.8, 5.97], [4.61, 6.37, 5.95], [3.7, 8.94, 5.92], [0.06, 11.52, 5.96], [0.99, 1.22, 5.97], [0.06, 3.8, 5.95], [6.44, 8.94, 5.93], [5.52, 11.52, 5.92], [1.89, 14.09, 5.96], [2.79, 3.8, 5.96], [1.88, 6.38, 5.95], [0.97, 8.96, 5.94], [1.89, 10.23, 8.16], [3.75, 12.83, 8.16], [4.63, 2.52, 8.2], [3.69, 5.08, 8.19], [2.76, 7.65, 8.15], [-0.81, 10.26, 8.15], [5.56, 15.41, 8.19], [6.43, 5.08, 8.19], [5.5, 7.63, 8.16], [4.57, 10.18, 8.06], [1.04, 12.8, 8.21], [1.9, 2.52, 8.19], [0.96, 5.07, 8.18], [0.03, 7.66, 8.14], [0.94, 8.95, 10.36], [1.98, 14.12, 10.39], [2.79, 3.79, 10.41], [1.79, 6.32, 10.37], [4.72, 14.24, 10.38], [5.56, 3.83, 10.42], [4.53, 6.35, 10.39], [3.56, 8.84, 10.37], [0.24, 11.6, 10.38], [1.07, 1.26, 10.41], [7.3, 6.35, 10.4], [6.4, 8.89, 10.36], [4.98, 11.46, 10.49]], "top_of_the_easiest_route_A": [[0.02, 13.75, 18.85], [1.5, 11.16, 18.86], [6.19, 3.46, 18.85], [5.85, 13.73, 18.86], [7.36, 11.15, 18.87], [1.68, 6.02, 18.86], [2.94, 13.74, 18.85], [4.42, 11.15, 18.86], [5.99, 8.58, 18.86], [7.6, 6.03, 18.85], [3.03, 8.58, 18.87], [4.64, 6.02, 18.85], [3.26, 3.46, 18.85], [1.85, 2.61, 20.04], [1.47, 12.88, 20.05], [6.18, 5.19, 20.03], [5.85, 15.46, 20.05], [-0.0, 10.3, 20.05], [1.55, 7.74, 20.03], [4.77, 2.6, 20.05], [4.37, 12.88, 20.05], [5.86, 10.31, 20.04], [7.5, 7.76, 20.02], [2.92, 10.3, 20.05], [4.52, 7.74, 20.02], [3.21, 5.19, 20.02], [-0.44, 14.19, 22.39], [3.23, 3.9, 22.43], [2.43, 6.52, 22.39], [1.53, 9.12, 22.4], [0.56, 11.66, 22.37], [5.93, 3.9, 22.41], [5.13, 6.5, 22.4], [4.26, 9.12, 22.4], [3.32, 11.68, 22.38], [2.31, 14.2, 22.38], [7.82, 6.48, 22.42], [6.98, 9.1, 22.39], [6.07, 11.69, 22.39], [5.07, 14.22, 22.37], [4.37, 12.87, 12.74], [6.02, 10.3, 12.78], [1.43, 12.88, 12.72], [3.07, 10.32, 12.73], [4.7, 7.73, 12.69], [6.18, 5.16, 12.73], [0.04, 10.34, 12.8], [1.72, 7.68, 12.82], [3.27, 5.16, 12.73], [4.7, 2.58, 12.73], [0.34, 5.16, 12.73], [1.8, 2.59, 12.73], [5.78, 15.45, 12.73], [2.95, 12.0, 13.91], [4.56, 9.46, 13.89], [0.02, 12.03, 13.94], [1.59, 9.47, 13.9], [3.2, 6.88, 13.92], [4.69, 4.31, 13.92], [5.9, 12.03, 13.94], [0.23, 6.88, 13.93], [1.77, 4.31, 13.92], [3.26, 1.73, 13.93], [6.11, 6.89, 13.91], [7.61, 4.31, 13.93], [4.36, 14.59, 13.93], [2.91, 13.73, 15.12], [4.48, 11.17, 15.12], [-0.02, 13.74, 15.13], [1.53, 11.15, 15.12], [3.09, 8.61, 15.12], [4.64, 6.04, 15.13], [5.85, 13.74, 15.13], [0.15, 8.61, 15.14], [1.7, 6.02, 15.14], [3.22, 3.45, 15.13], [6.03, 8.61, 15.12], [7.57, 6.03, 15.13], [6.14, 3.45, 15.13], [1.48, 12.88, 16.39], [3.02, 10.31, 16.39], [5.83, 15.46, 16.39], [0.07, 10.31, 16.4], [1.64, 7.74, 16.39], [3.2, 5.16, 16.39], [4.41, 12.88, 16.4], [5.96, 10.31, 16.39], [7.53, 7.73, 16.39], [1.79, 2.59, 16.39], [4.58, 7.74, 16.38], [6.13, 5.16, 16.38], [4.72, 2.59, 16.39], [1.47, 14.6, 17.66], [2.98, 12.01, 17.65], [7.63, 4.31, 17.66], [0.05, 12.02, 17.65], [1.56, 9.44, 17.65], [3.12, 6.87, 17.64], [4.4, 14.6, 17.66], [5.9, 12.01, 17.65], [7.45, 9.44, 17.64], [1.75, 4.31, 17.65], [4.5, 9.43, 17.64], [6.08, 6.88, 17.64], [4.69, 4.31, 17.65], [4.59, 14.12, 1.48], [0.95, 1.25, 1.49], [0.05, 3.83, 1.52], [6.44, 8.98, 1.5], [5.52, 11.55, 1.47], [1.86, 14.11, 1.48], [2.77, 3.83, 1.52], [1.89, 6.4, 1.52], [0.98, 8.98, 1.48], [0.05, 11.55, 1.47], [5.5, 3.83, 1.5], [4.61, 6.4, 1.52], [3.71, 8.98, 1.48], [2.79, 11.55, 1.47], [3.7, 12.84, 3.7], [5.5, 15.42, 3.71], [6.42, 5.13, 3.73], [5.51, 7.7, 3.72], [4.61, 10.27, 3.72], [0.96, 12.84, 3.7], [1.87, 2.56, 3.72], [0.97, 5.13, 3.74], [0.06, 7.7, 3.71], [-0.84, 10.26, 3.7], [4.6, 2.55, 3.71], [3.7, 5.12, 3.73], [2.79, 7.7, 3.73], [1.88, 10.26, 3.7], [2.78, 11.57, 5.92], [4.6, 14.13, 5.94], [5.5, 3.85, 5.95], [4.58, 6.43, 5.98], [3.69, 8.98, 5.97], [0.04, 11.56, 5.92], [0.96, 1.27, 5.94], [0.06, 3.84, 5.95], [6.43, 9.0, 5.94], [5.51, 11.56, 5.92], [1.87, 14.14, 5.94], [2.78, 3.85, 5.96], [1.88, 6.43, 5.96], [0.98, 8.96, 5.95], [1.87, 10.31, 8.09], [3.69, 12.87, 8.13], [4.6, 2.57, 8.18], [3.67, 5.15, 8.2], [3.24, 8.19, 9.15], [-0.85, 10.28, 8.14], [5.5, 15.44, 8.15], [6.43, 5.12, 8.19], [5.55, 7.68, 8.13], [4.59, 10.31, 8.11], [0.96, 12.88, 8.14], [1.87, 2.56, 8.18], [0.97, 5.14, 8.17], [0.04, 7.65, 8.15], [2.77, 11.58, 10.32], [1.94, 14.15, 10.39], [2.74, 3.81, 10.41], [1.75, 6.25, 10.4], [5.31, 11.53, 10.35], [4.65, 14.16, 10.36], [5.51, 3.82, 10.4], [4.55, 6.3, 10.4], [0.03, 11.67, 10.32], [0.99, 1.28, 10.4], [7.26, 6.38, 10.39], [6.15, 8.9, 10.36], [0.91, 8.98, 10.52]]}, "run_times": ["search for forms and paths on the learned potential PET-MAD, 18 runs (127 to 175 atoms): 2 to 2,864 s each on 8 vCPUs (AMD EPYC, Intel Xeon).", "search for forms and paths on the learned potential PET-MAD, 2 runs (174 to 176 atoms): 2,454 to 9,309 s each on 16 vCPUs (AMD EPYC, Intel Xeon).", "force constants on the learned potential PET-MAD, from which DFT's optimiser starts, 15 runs (174 to 175 atoms): 58 to 230 s each on 8 vCPUs (AMD EPYC, Intel Xeon).", "r²SCAN relaxations of forms, paths and saddles in the DFT code, 19 runs (174 to 175 atoms): 12 to 249 s each on one H100.", "r²SCAN single point, with a search for lower electronic states, in the DFT code, 19 runs (127 to 175 atoms): 35 to 68 s each on one H100.", "PBEsol stresses of the perfect crystal, for its lattice, in the DFT code (1 atoms): 5 s on 16 vCPUs (AMD EPYC).", "PBEsol single point, with a search for lower electronic states, in the DFT code, 9 runs (127 to 175 atoms): 28 to 33 s each on one H100.", "RPBE stresses of the perfect crystal, for its lattice, in the DFT code (1 atoms): 4 s on 16 vCPUs (AMD EPYC).", "RPBE single point, with a search for lower electronic states, in the DFT code, 9 runs (127 to 175 atoms): 20 to 31 s each on one H100.", "r²SCAN single point, with a search for lower electronic states, in the DFT code (175 atoms): 56 s on one H200.", "PBEsol single point, with a search for lower electronic states, in the DFT code (175 atoms): 27 s on one H200.", "RPBE single point, with a search for lower electronic states, in the DFT code (175 atoms): 27 s on one H200.", "r²SCAN relaxations of forms, paths and saddles in the DFT code, 5 runs (127 to 128 atoms): 475 to 1,182 s each on 8 vCPUs (AMD EPYC 9755).", "r²SCAN single point, with a search for lower electronic states, in the DFT code (128 atoms): 387 s on 16 vCPUs (AMD EPYC).", "PBEsol single point, with a search for lower electronic states, in the DFT code (128 atoms): 217 s on 16 vCPUs (AMD EPYC).", "RPBE single point, with a search for lower electronic states, in the DFT code (128 atoms): 160 s on 16 vCPUs (AMD EPYC)."]}